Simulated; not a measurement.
{"material": "amorphous SiO₂/largely crystalline HfO₂ with an oxide layer of 75% Ca and 25% Li", "family": "dipole layers between amorphous silica and largely crystalline hafnia", "design": {"dopant": "Ca", "codopant": "Li", "share": 25}, "added_cations_1e14_per_cm2": {"Ca": 5.44, "Li": 1.81}, "method": "Learned potentials made this structure. NEP89 quenched the two films, and PET-MAD relaxed them, and then, with every mass set to 25 u, melted the middle of the stack at 5000 K, held it at 3200 K for 4.5 ps, cooled it to 1400 K in 9 ps and then to 100 K, and relaxed it. r²SCAN at 500 eV (PAW, Γ point, dipole correction) then relaxed it for up to 12 steps, towards 0.12 eV/Å. Atoms tagged 0 stayed where the potentials put them, and those tagged 2 moved as one body. The undoped stacks' and crystalline oxides' values were calculated beforehand in the DFT code, with the same PAW files. A threshold shift is the vacuum step of a blank, which is the same stack with a layer of HfO₂, less this stack's.", "check_against_measurements": "This method missed its check: for six elements, differences between mean shifts were 0.32 V off, where 0.25 was allowed and predicting no change gives 0.44. That supports a large change's direction, and not its size. The other quantities are unchecked. No measured shift was compared for Ca. No measured shift was compared for Li.", "limits": "There is no silicon channel, gate metal or fixed charge, and the layer was put at the interface by hand. The potentials have no explicit long-range electrostatics. PET-MAD's energies favour large dipoles more than r²SCAN's do, so it probably exaggerates differences between layers. The slab's free faces can set its gap. The melt's height is fixed by an assumed volume for each oxide, which the added thickness mostly repeats.", "note": "This is one small glass. Its step scatters from glass to glass by 0.6 to 1.2 V, depending on the layer, so only the mean of many is a prediction. A state's shares are as the DFT code divides it among the atoms, and another division would give other shares.", "zero_of_the_shifts": "The blank only adds HfO₂ to HfO₂, which should shift nothing, yet its vacuum step lies 0.26 ± 0.05 V from that of the stack with no layer, for an unknown cause. So the zero of these shifts is unsure by about that much, and those from the blank were mostly more negative than the measured ones.", "threshold_shift_of_all_cells_V": {"mean": -0.834, "standard_error": 0.082, "cells": 124, "mean_from_the_stack_with_no_layer": -0.563}, "r2SCAN": {"vacuum_step_hafnia_less_silica_eV": -1.233, "slab_gap_eV": 4.384, "highest_filled_state_shares": {"O": 0.94, "Si": 0.0, "Hf": 0.05, "Ca": 0.01, "Li": 0.0}, "lowest_empty_state_shares": {"O": 0.43, "Si": 0.01, "Hf": 0.55, "Ca": 0.02, "Li": 0.01}, "threshold_shift_V": -0.427, "largest_force_left_eV_per_angstrom": 0.107, "dopants": {"Ca": {"effective_coordination_number": 4.5, "oxygen_bond_angstrom": 2.315, "share_of_its_oxygens_on_Si": 0.36, "share_of_its_oxygens_on_Hf": 0.64}, "Li": {"effective_coordination_number": 3.42, "oxygen_bond_angstrom": 1.992, "share_of_its_oxygens_on_Si": 0.43, "share_of_its_oxygens_on_Hf": 0.57}}, "Si_O_Si_bridges": 46, "oxygens_on_one_Si": 5, "O_O_bonds": 0}, "structure_from_the_learned_potentials": {"cell_angstrom": [10.5, 10.5, 28.0], "elements": "O O O O O O Si O O O O Si O Si O O O O O O Si Si O O O Si O O Si Si O O Si O O O Si Si O O O Si O Si O Si O O O O O Si Si Si O O Si Si O Si O Si O Si O O O Si O O O Si O Hf Hf O O Hf O Hf Hf O O Hf O O Hf O O O O O Hf Hf Hf O O O O O O Hf O Hf O O O Hf O Hf O Hf Hf Hf O O Hf O O O O O O Hf O O O O O O O O Hf O O O Hf Hf O O Hf Hf O O Ca Li Ca O O Ca Ca O Ca O O O O Li Ca", "tags": "011100101001001010101011100101000010110010110100011001110010010011011101122211221122222221111111222122221222111221111121211112221121122121222111111111111111111", "positions_angstrom": [[5.513, 0.102, 5.376], [9.699, 0.522, 9.582], [0.111, 6.393, 11.916], [6.428, 6.677, 9.844], [1.048, 9.253, 6.139], [4.401, 6.578, 8.264], [4.319, 3.562, 9.517], [0.268, 1.223, 5.334], [3.034, 1.197, 12.566], [9.171, 1.807, 7.321], [7.974, 6.078, 5.206], [4.369, 1.976, 11.975], [6.774, 4.021, 6.185], [9.333, 6.546, 7.948], [5.776, 1.256, 12.328], [2.059, 8.61, 8.453], [8.29, 0.694, 11.706], [5.366, 3.629, 8.266], [9.434, 6.752, 9.544], [2.837, 3.448, 8.826], [5.274, 7.572, 9.162], [8.251, 4.642, 5.985], [4.388, 4.741, 10.636], [8.074, 6.856, 11.765], [7.747, 4.373, 10.996], [6.03, 10.327, 8.39], [4.247, 4.987, 6.222], [6.43, 0.235, 9.889], [10.263, 1.562, 8.473], [2.669, 8.697, 9.944], [8.074, 7.434, 7.393], [4.642, 2.486, 5.967], [9.298, 1.867, 5.7], [9.106, 3.44, 5.263], [0.361, 0.683, 11.934], [2.879, 0.58, 5.875], [6.702, 0.169, 11.506], [1.616, 6.113, 11.203], [4.71, 0.629, 7.849], [7.489, 8.835, 5.28], [4.253, 3.38, 12.791], [4.408, 0.924, 6.259], [1.876, 7.635, 10.829], [1.899, 0.059, 12.182], [7.22, 0.104, 7.336], [4.307, 5.018, 12.411], [5.75, 8.758, 8.152], [9.016, 5.047, 7.374], [2.831, 7.26, 6.318], [1.468, 3.244, 11.372], [2.355, 10.095, 10.681], [1.318, 0.357, 6.255], [1.547, 7.996, 7.045], [1.55, 3.649, 9.827], [2.714, 5.654, 12.298], [1.358, 5.283, 9.85], [7.268, 7.373, 5.96], [4.265, 6.544, 6.642], [6.526, 9.245, 12.098], [5.257, 3.793, 6.654], [1.049, 0.831, 7.792], [7.002, 5.763, 11.071], [5.643, 7.14, 6.0], [7.098, 10.354, 5.724], [4.415, 2.178, 10.382], [4.239, 8.338, 10.154], [0.276, 7.023, 7.328], [9.637, 10.493, 11.105], [5.867, 5.752, 12.278], [0.189, 2.963, 9.18], [8.124, 0.929, 5.062], [9.461, 7.258, 11.064], [2.326, 1.936, 18.949], [0.394, 1.836, 22.507], [0.395, 7.09, 22.505], [5.647, 2.989, 22.928], [1.846, 6.783, 18.459], [2.588, 3.088, 17.222], [9.148, 8.24, 22.93], [9.146, 9.676, 21.401], [7.508, 0.356, 18.745], [3.998, 1.746, 17.074], [2.14, 8.238, 22.931], [7.394, 7.092, 22.51], [7.394, 0.586, 20.92], [3.894, 0.586, 20.918], [2.145, 4.425, 21.408], [5.645, 8.24, 22.938], [9.145, 5.798, 22.879], [5.674, 5.062, 19.287], [0.768, 0.283, 17.192], [2.092, 9.888, 19.344], [5.628, 8.849, 17.062], [3.978, 6.492, 15.678], [7.39, 6.204, 18.867], [4.701, 7.086, 17.656], [7.398, 3.312, 21.114], [3.895, 5.838, 20.923], [0.398, 5.829, 20.926], [8.945, 4.556, 19.285], [0.396, 3.303, 21.116], [3.894, 7.088, 22.51], [5.642, 0.548, 22.875], [2.144, 9.673, 21.4], [2.4, 7.437, 15.301], [0.395, 8.553, 21.107], [2.148, 5.796, 22.88], [5.646, 4.429, 21.404], [10.264, 8.298, 15.962], [3.705, 0.43, 18.724], [9.681, 3.862, 13.765], [5.644, 9.677, 21.406], [9.148, 4.427, 21.407], [7.949, 3.324, 17.917], [7.344, 7.827, 17.65], [10.364, 5.437, 16.439], [0.442, 1.195, 18.826], [5.617, 9.914, 19.208], [2.143, 2.985, 22.936], [9.009, 1.815, 18.7], [3.895, 3.311, 21.119], [4.428, 5.45, 14.08], [2.215, 4.452, 19.276], [3.682, 5.86, 18.827], [6.482, 2.13, 18.329], [9.144, 0.546, 22.874], [3.896, 8.56, 21.121], [0.394, 0.579, 20.922], [1.745, 2.965, 15.347], [9.222, 9.859, 19.28], [7.394, 5.839, 20.926], [0.471, 3.278, 17.704], [8.917, 7.001, 16.411], [9.145, 2.988, 22.933], [5.643, 5.798, 22.878], [3.801, 9.664, 17.162], [7.395, 1.842, 22.503], [0.408, 5.337, 18.579], [7.394, 8.56, 21.119], [2.143, 0.543, 22.872], [3.894, 1.838, 22.504], [10.358, 3.606, 15.601], [5.324, 8.008, 15.29], [8.178, 6.563, 14.653], [7.566, 4.484, 14.325], [5.778, 1.484, 16.687], [0.469, 8.614, 18.317], [3.529, 4.854, 16.991], [6.873, 10.417, 16.878], [6.581, 7.674, 13.488], [9.594, 3.195, 11.639], [9.484, 6.847, 18.514], [2.088, 9.755, 15.681], [9.693, 8.866, 11.228], [8.463, 2.98, 16.028], [7.502, 5.216, 17.16], [1.742, 9.529, 13.384], [2.184, 3.048, 13.228], [0.672, 7.558, 14.015]]}, "structure_after_r2SCAN": {"cell_angstrom": [10.5, 10.5, 28.0], "elements": "O O O O O O Si O O O O Si O Si O O O O O O Si Si O O O Si O O Si Si O O Si O O O Si Si O O O Si O Si O Si O O O O O Si Si Si O O Si Si O Si O Si O Si O O O Si O O O Si O Hf Hf O O Hf O Hf Hf O O Hf O O Hf O O O O O Hf Hf Hf O O O O O O Hf O Hf O O O Hf O Hf O Hf Hf Hf O O Hf O O O O O O Hf O O O O O O O O Hf O O O Hf Hf O O Hf Hf O O Ca Li Ca O O Ca Ca O Ca O O O O Li Ca", "tags": "011100101001001010101011100101000010110010110100011001110010010011011101122211221122222221111111222122221222111221111121211112221121122121222111111111111111111", "positions_angstrom": [[5.513, 0.102, 5.376], [9.664, 0.515, 9.56], [0.096, 6.378, 11.884], [6.404, 6.7, 9.846], [1.048, 9.253, 6.139], [4.401, 6.578, 8.264], [4.315, 3.529, 9.505], [0.268, 1.223, 5.334], [2.975, 1.182, 12.562], [9.171, 1.807, 7.321], [7.974, 6.078, 5.206], [4.32, 1.936, 11.971], [6.774, 4.021, 6.185], [9.333, 6.546, 7.948], [5.715, 1.195, 12.327], [2.059, 8.61, 8.453], [8.251, 0.702, 11.702], [5.366, 3.629, 8.266], [9.437, 6.784, 9.528], [2.837, 3.448, 8.826], [5.255, 7.586, 9.164], [8.251, 4.642, 5.985], [4.377, 4.713, 10.607], [8.065, 6.814, 11.737], [7.813, 4.375, 10.707], [6.03, 10.327, 8.39], [4.247, 4.987, 6.222], [6.427, 0.282, 9.869], [10.263, 1.562, 8.473], [2.648, 8.703, 9.947], [8.074, 7.434, 7.393], [4.642, 2.486, 5.967], [9.298, 1.867, 5.7], [9.106, 3.44, 5.263], [0.311, 0.728, 11.89], [2.879, 0.58, 5.875], [6.678, 0.162, 11.48], [1.609, 6.11, 11.184], [4.71, 0.629, 7.849], [7.489, 8.835, 5.28], [4.236, 3.349, 12.785], [4.408, 0.924, 6.259], [1.863, 7.638, 10.83], [1.825, 0.07, 12.149], [7.22, 0.104, 7.336], [4.313, 4.967, 12.341], [5.75, 8.758, 8.152], [9.016, 5.047, 7.374], [2.831, 7.26, 6.318], [1.452, 3.272, 11.367], [2.311, 10.107, 10.66], [1.318, 0.357, 6.255], [1.547, 7.996, 7.045], [1.542, 3.662, 9.819], [2.734, 5.63, 12.239], [1.351, 5.294, 9.819], [7.268, 7.373, 5.96], [4.265, 6.544, 6.642], [6.53, 9.205, 11.984], [5.257, 3.793, 6.654], [1.049, 0.831, 7.792], [7.049, 5.718, 10.979], [5.643, 7.14, 6.0], [7.098, 10.354, 5.724], [4.386, 2.152, 10.38], [4.221, 8.353, 10.156], [0.276, 7.023, 7.328], [9.591, 10.502, 11.089], [5.947, 5.559, 12.208], [0.19, 2.958, 9.174], [8.124, 0.929, 5.062], [9.441, 7.259, 11.05], [1.921, 1.983, 18.812], [0.001, 1.88, 22.317], [0.001, 7.135, 22.316], [5.254, 3.033, 22.739], [1.447, 6.844, 18.319], [2.227, 3.185, 17.128], [8.755, 8.284, 22.74], [8.752, 9.72, 21.212], [7.127, 0.433, 18.569], [3.638, 1.861, 16.98], [1.746, 8.282, 22.742], [7.001, 7.136, 22.321], [7.0, 0.631, 20.731], [3.5, 0.63, 20.729], [1.751, 4.469, 21.219], [5.252, 8.284, 22.748], [8.752, 5.842, 22.689], [5.282, 5.122, 19.101], [0.361, 0.356, 17.02], [1.717, 9.922, 19.155], [5.267, 8.945, 16.881], [3.74, 6.518, 15.521], [6.987, 6.246, 18.678], [4.315, 7.192, 17.491], [7.004, 3.357, 20.924], [3.501, 5.882, 20.734], [0.004, 5.873, 20.736], [8.549, 4.622, 19.1], [0.003, 3.348, 20.927], [3.5, 7.133, 22.32], [5.248, 0.593, 22.686], [1.75, 9.718, 21.21], [2.115, 7.362, 15.136], [0.001, 8.597, 20.917], [1.754, 5.84, 22.69], [5.253, 4.473, 21.215], [9.968, 8.363, 15.845], [3.314, 0.496, 18.555], [9.341, 3.985, 13.638], [5.251, 9.721, 21.216], [8.755, 4.471, 21.218], [7.59, 3.378, 17.72], [6.958, 7.887, 17.488], [9.996, 5.512, 16.285], [0.04, 1.262, 18.652], [5.235, 9.979, 19.024], [1.749, 3.03, 22.747], [8.616, 1.891, 18.575], [3.502, 3.356, 20.93], [4.481, 5.497, 13.984], [1.856, 4.498, 19.064], [3.29, 5.956, 18.644], [6.113, 2.205, 18.12], [8.75, 0.59, 22.684], [3.502, 8.604, 20.931], [0.0, 0.623, 20.732], [1.441, 3.09, 15.213], [8.831, 9.921, 19.094], [7.0, 5.883, 20.736], [0.081, 3.341, 17.551], [8.568, 7.105, 16.276], [8.752, 3.032, 22.744], [5.249, 5.842, 22.688], [3.449, 9.777, 16.96], [7.002, 1.887, 22.313], [0.012, 5.395, 18.411], [7.0, 8.604, 20.93], [1.75, 0.588, 22.683], [3.5, 1.883, 22.315], [10.034, 3.681, 15.436], [4.993, 8.101, 15.117], [7.855, 6.653, 14.533], [7.173, 4.57, 14.284], [5.395, 1.549, 16.499], [0.069, 8.672, 18.214], [3.228, 4.925, 16.833], [6.522, 10.493, 16.691], [6.245, 7.63, 13.341], [9.523, 3.213, 11.572], [9.097, 6.905, 18.355], [1.684, 9.725, 15.597], [9.664, 8.871, 11.238], [8.153, 3.008, 15.865], [7.128, 5.276, 16.951], [1.591, 9.52, 13.316], [2.133, 3.082, 13.243], [0.356, 7.568, 13.933]]}, "run_times": ["melt and quench of 2 cells with the learned potential PET-MAD, 64 runs (159 atoms): 1,928 to 5,851 s each on 4 vCPUs (AMD EPYC, Intel Xeon).", "r²SCAN relaxation, 124 runs (159 atoms): 124 to 1,254 s each on 16 vCPUs (AMD EPYC, Intel Xeon).", "HSE06 single point, 4 runs (159 atoms): 362 to 1,818 s each on 16 vCPUs (AMD EPYC, Intel Xeon)."]}